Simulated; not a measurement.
{"formula": "TiH2Te2", "space_group": "C2/m", "property": "Bader charges", "method": {"name": "r²SCAN+rVV10, with Bader's analysis of the density", "program": "our DFT code", "known_error": "In our tests on over 100 crystals, our DFT code's and VASP's mean charges of an element differed by 0.01 e in the median, and by about 0.3 e at most, in perchlorates, where our DFT code's match a calculation with all the electrons."}, "notes": ["A Bader charge is not an oxidation state: in a salt it's usually smaller, and in an alloy it also counts how the atoms share the space.", "Our own script averages the atoms' charges, and gives any maximum of the density on a bond between two like atoms of a non-metal or metalloid to those atoms.", "Electrons between the atoms, as in an electride, count as an atom's unless the density has a maximum there.", "The values leave out spin–orbit coupling."], "values": {"mean_charges_e": {"Ti": 1.49, "H": -0.01, "Te": -0.74}, "mean_basin_volumes_Å3": {"Ti": 10.9, "H": 10.1, "Te": 39.7}}, "structure": {"cell": {"a": 6.505, "b": 3.766, "c": 9.605, "beta": 102.05}, "sites": [["Ti", "2a", 0, 0, 0], ["H", "4i", 0.4621, 0, 0.5243], ["Te", "4i", 0.2773, 0, 0.8175]], "relaxed_in": "r²SCAN+rVV10", "starting_structure": "a calculated one from the Alexandria database"}, "ground_state": {"method": "r²SCAN+rVV10", "program": "our DFT code", "energy_above_hull_meV_per_atom": 31, "magnetic_order": "none"}, "notes_on_the_results": {"notes": ["The basins leave out 4% of the cell, where the density is under 0.001 electrons per bohr³."]}, "run_times": {"this_property": ["Our DFT code, r²SCAN+rVV10 single point with Bader charges (5 atoms, 768 k-points): 8 s on 16 vCPUs (Intel Xeon)."]}}